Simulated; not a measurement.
{"formula": "K6NbAs3O", "space_group": "P2_13", "property": "vacancy", "of": {"defect": "As vacancy", "charge": 0}, "method": {"name": "r²SCAN+rVV10 supercell, relaxed in a fixed cell", "program": "dft", "known_error": "In 25 pure metals the vacancy's energy was 0.3 eV from the measured one on average and up to 1.1 eV off, and five vacancies other than O's in compounds with a gap were 0.2 to 1.1 eV too low; no alloy or metallic compound was checked, and of magnetic compounds only two oxides, whose O vacancies were 0.3 and 0.9 eV too high."}, "notes": ["It is in a supercell of 88 atoms that repeats every 15.5 Å.", "In the compound the chemical potential of As is at most its element's, and wherever it is lower, the vacancy costs less by as much.", "Only the neutral defect was calculated, though in a crystal with a gap a charged one may cost less.", "The remaining notes are on the crystal's structure and ground state.", "The gap in r²SCAN+rVV10 is typically 20 to 30% too narrow, by our tests."], "values": {"formation_energy_with_its_atom_put_in_its_element_eV": 3.53, "the_same_with_no_atom_moved_eV": 3.94, "element_as": "grey As (space group R-3m)", "change_of_net_moment_muB": 1.0}, "structure": {"cell": {"a": 10.971}, "sites": [["K", "4a", 0.0646, 0.0646, 0.0646], ["K", "4a", 0.3867, 0.3867, 0.3867], ["K", "4a", 0.5977, 0.5977, 0.5977], ["K", "12b", 0.0332, 0.2859, 0.3817], ["Nb", "4a", 0.8221, 0.8221, 0.8221], ["As", "12b", 0.053, 0.2708, 0.8622], ["O", "4a", 0.9182, 0.9182, 0.9182]], "relaxed_in": "r²SCAN+rVV10", "starting_structure": "a measured one from the Crystallography Open Database"}, "ground_state": {"method": "r²SCAN+rVV10", "program": "dft", "energy_above_hull_meV_per_atom": 0, "magnetic_order": "none"}, "notes_on_the_results": {"notes": ["Relaxing moves the nearest atom, Nb, by 0.23 Å outwards.", "The crystal's gap in r²SCAN+rVV10 is 1.47 eV, and the vacancy leaves 1.0 electrons in it, about 0.5 eV above the valence band, and 1.0 electrons in it, about 1.1 eV above the valence band. Further filled levels lie up to about 0.2 eV above the valence band.", "A learned potential (PET-OMat) gave DFT its first guess, and found no other low minimum by pushing the atoms around this vacancy. From the undistorted crystal, DFT reached the same energy."]}, "run_times": {"this_property": ["The learned potential PET-OMat, relaxations of a supercell with a vacancy (87 atoms, 1 defect position): 54 s on 16 vCPUs (Intel Xeon).", "r²SCAN+rVV10 relaxation in a fixed cell, 5 runs (4 k-points): from 1.8 min (88 atoms, 5 steps) to 6.0 min (87 atoms, spin-polarised, 5 steps) on 16 vCPUs (Intel Xeon), summing to 17 min.", "r²SCAN+rVV10 single point, 7 runs: from 27 s (44 atoms, 16 k-points) to 6.3 min (87 atoms, 2×2×2 k-mesh, spin-polarised) on 16 vCPUs, summing to 24 min.", "r²SCAN+rVV10 single point (44 atoms, 2×2×2 k-mesh): 58 s on 4 vCPUs (Intel Xeon).", "Together these used 11 vCPU-hours.", "Its runs, timed or not, include those on the perfect crystal, but not any shared ones behind its element's energy."]}}